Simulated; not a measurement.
{"formula": "CaPd9Bi2", "space_group": "P4/mmm", "property": "Bader charges", "method": {"name": "r²SCAN, with Bader's analysis of the density", "program": "our DFT code", "known_error": "In our tests on over 100 crystals, our DFT code's and VASP's mean charges of an element differed by 0.01 e in the median, and by about 0.3 e at most, in perchlorates, where our DFT code's match a calculation with all the electrons."}, "notes": ["Sites are numbered by element in the order of the structure's list, and are given only where an element's atoms differ by 0.05 e or more.", "A Bader charge is not an oxidation state: in a salt it's usually smaller, and in an alloy it also counts how the atoms share the space.", "Our own script averages the atoms' charges, and gives any maximum of the density on a bond between two like atoms of a non-metal or metalloid to those atoms.", "Electrons between the atoms, as in an electride, count as an atom's unless the density has a maximum there.", "The values leave out spin–orbit coupling."], "structure": {"cell": {"a": 4.092, "c": 12.289}, "sites": [["Ca", "1a", 0, 0, 0], ["Pd", "1c", 0.5, 0.5, 0], ["Pd", "2e", 0, 0.5, 0.5], ["Pd", "2h", 0.5, 0.5, 0.3384], ["Pd", "4i", 0, 0.5, 0.1693], ["Bi", "2g", 0, 0, 0.3281]], "relaxed_in": "r²SCAN", "starting_structure": "a calculated one from the Alexandria database"}, "values": {"mean_charges_e": {"Ca": 1.33, "Pd": -0.31, "Bi": 0.72}, "charges_of_unlike_sites_e": {"Pd1": -0.48, "Pd2": -0.21, "Pd3": -0.23, "Pd4": -0.35}, "mean_basin_volumes_Å3": {"Ca": 11.4, "Pd": 17.5, "Bi": 18.5}}, "ground_state": {"method": "r²SCAN", "program": "our DFT code", "energy_above_hull_meV_per_atom": 13, "magnetic_order": "none"}, "run_times": {"this_property": ["Our DFT code, r²SCAN single point with Bader charges (12 atoms, 432 k-points): 32 s on 4 vCPUs (AMD EPYC)."]}}